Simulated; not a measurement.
{"formula": "LaIrAs", "space_group": "I4_1md", "property": "electron–phonon coupling and superconductivity", "method": {"name": "Harmonic phonons and their coupling to the electrons by linear response in r²SCAN, without spin–orbit coupling, and then the isotropic Eliashberg equations, with an assumed μ* of 0.13, the conventional value (arXiv:cond-mat/9604124), which we take at the phonons' root mean square energy", "program": "dft", "known_error": "In our tests on 39 superconductors it gave 0.3 to 5.5 times the measured transition temperature, and typically 1.3 times, on 20 its λ was typically 1.5 times the value inferred from experiment, and a few metals that hardly superconduct, or don't, got transitions of up to 12 K."}, "notes": ["The mesh of phonons stands for a supercell 12 Å wide. The electrons' smearing of 0.4 eV, with which the phonons were calculated, can hide a weak charge-density wave. For the sums over the Fermi surface, the phonons and their coupling were interpolated onto a much denser mesh.", "Spin–orbit coupling is left out, which may matter with Ir.", "Our own script gets the gap at 0 K, which is Δ and not 2Δ, from the isotropic transition by Mitrović's fit, the coherence length from that gap, and the penetration depth from λ and the plasma energy, as means over directions for a crystal without defects."], "caution": "Some of these results are doubtful; see the notes after them.", "values": {"electron_phonon_coupling_lambda": 0.79, "lambda_by_the_element_that_moves": {"La": 0.26, "Ir": 0.35, "As": 0.18}, "three_lowest_branches_share_of_lambda_percent": 33, "most_strongly_coupled_share_of_the_zone_that_gives_half_of_lambda_percent": 40, "superconducting_temperature_K": 3.9, "superconducting_temperature_at_other_mu_star_K": {"0.10": 5.0, "0.16": 2.9}, "superconducting_temperature_anisotropic_K": 3.9, "superconducting_temperature_by_mcmillans_formula_K": 4.1, "superconducting_temperature_by_allen_and_dynes_formula_K": 4.3, "superconducting_gap_meV": 0.61, "gap_spread_percent": 36, "london_penetration_depth_nm": 86, "coherence_length_nm": 77, "sommerfeld_coefficient_with_phonon_enhancement_mJ_per_K2_per_mol_of_formula_units": 6.2, "states_of_both_spins_at_fermi_level_per_eV_per_atom": 0.49, "plasma_energy_eV": 3.1, "root_mean_square_fermi_speed_1e6_m_per_s": 0.4, "coupling_weighted_logarithmic_mean_phonon_energy_meV": 9.7, "coupling_weighted_root_mean_square_phonon_energy_meV": 12, "lambda_times_mean_square_phonon_energy_meV2": 120, "phonon_energy_below_which_half_of_lambda_lies_meV": 9.5, "highest_phonon_energy_meV": 30}, "measured": ["Measured: electron–phonon coupling constant 0.58.", "Measured: electron–phonon coupling constant 0.58 (by McMillan's formula, review quoting the group's 2014 measurements).", "Measured: superconducting temperature 3.1 K."], "structure": {"cell": {"a": 4.225, "c": 14.901}, "sites": [["La", "4a", 0, 0, 0], ["Ir", "4a", 0, 0, 0.4135], ["As", "4a", 0, 0, 0.5792]], "relaxed_in": "r²SCAN", "starting_structure": "a calculated one from the Materials Project"}, "ground_state": {"method": "r²SCAN", "program": "dft", "energy_above_hull_meV_per_atom": 56, "magnetic_order": "none"}, "notes_on_the_results": {"notes": ["The density of states is averaged over much less than 0.1 eV, and a mean over that range differs from it.", "The anisotropic transition temperature is from equations that let the gap vary over the Fermi surface, and follow the density of states away from the Fermi level. At a quarter of that temperature, the middle 90% of the states at the Fermi level have gaps of 0.48 to 0.70 meV, a spread of 36% of their mean.", "With an eighth of the points on the mesh for the Fermi surface, λ comes out within 1%, and the transition within 0.1 K. The full mesh's density of states is within 3% of the converged one. The phonons' own mesh wasn't refined. The phonons were calculated directly at none of the wavevectors that would double the primitive cell, so an instability there could be missed."]}, "run_times": {"this_property": ["r²SCAN single point, 2 runs (6 atoms): 5 s (64 k-points) and 31 s (800 k-points) on 4 vCPUs (Intel Xeon).", "r²SCAN relaxation (6 atoms, 400 k-points, 4 steps): 30 s on 4 vCPUs (Intel Xeon).", "r²SCAN DFPT electron–phonon coupling with its ground state, Boltzmann resistivity and Eliashberg equations (6 atoms, 243 k-points, 9-point q-mesh, 4,608-point fine k- and q-mesh): 39 min on 16 vCPUs (Intel Xeon).", "Together these used 10 vCPU-hours."]}}